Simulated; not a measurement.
{"material": "amorphous Sb₁₉Ge₇Te₄₄S₃₀", "family": "selector and phase-change alloys", "design": {"base": "Te", "second": "Ge", "second_percent": 7, "third": "S", "third_percent": 30, "fourth": "Sb", "fourth_percent": 19}, "nominal_atomic_percent": {"Ge": 7.0, "S": 30.0, "Sb": 19.0, "Te": 44.0}, "method": "One cell of this glass, which learned potentials quenched from the melt and DFT then relaxed. One cell's values scatter about the glass's. The melts were cooled under a load, which was chosen to bring six trial glasses near their measured densities. So fast a quench leaves more disorder than a real glass has, and the composition may really crystallise or unmix. VASP then calculated the cells in r²SCAN+rVV10 at one k-point, without spin. A cell counts as relaxed if no force is over 0.15 eV/Å. A learned potential proposes how the ions follow a strain or a field, and directions in which it slides are pinned. That can leave one cell's modulus a fifth too high. The moduli are Voigt's averages, an upper bound. Neighbours are counted within 0.4 Å of the sum of their covalent radii but not across four-membered rings, and their means are over the atoms. The mean bond length averages each kind of bond's median. The formation energy is from the elements' crystals and molecules, whose runs had their own cutoff and k-meshes, with no correction. The electrons' responses are plain r²SCAN's. The spectrum is of independent electrons on a finer mesh, with the empty bands raised by HSE06's shift. Tauc's line is fitted where α is 100,000 to 400,000 per cm. The index is at 1550 nm, from that spectrum alone. The index leaves out the defects' absorption, below the Tauc gap or under 0.25 eV in r²SCAN. A nearly gapless cell's index can be a fifth from the others'.", "check_against_measurements": {"summary": "Against measurements on chalcogenide films and glasses, this method's mean error, and its root-mean-square error in a change, were: density 3% low and 4% (32 cases, and 1 with no value); Young's modulus 14% low and 20% (32 cases); index 7% high and 11% (18 cases); dielectric constant κ 4% high and 24% (8 cases, and 2 with no value); Tauc gap 22% low and 29% (27 cases). Over amorphous materials of all sorts, they were 1% high and 2% for 50 bond lengths, and 1% high and 13% for 53 coordination numbers. Between like materials the Tauc gap did no better than predicting no change. There were too few cases to judge dielectric constant κ. No formation energy or thermal conductivity was compared.", "properties": {"density": {"bar": "met", "least_change_taken_as_resolved": "10%"}, "Young's modulus": {"bar": "missed, with an error in a change of 20%, against a bar of 13% and 44% for predicting no change", "least_change_taken_as_resolved": "22%"}, "refractive index": {"bar": "missed, with an error in a change of 11%, against a bar of 3.5% and 22% for predicting no change", "least_change_taken_as_resolved": "13%"}, "mean bond length": {"bar": "missed, with an error in a change of 2.7% among films, against a bar of 2% and 22% for predicting no change", "least_change_taken_as_resolved": "4%"}, "mean coordination number": {"bar": "missed, with an error in a change of 13% (15% among films), against a bar of 10% and 69% for predicting no change", "least_change_taken_as_resolved": "17%"}}, "failed": {"Tauc gap, between like materials": "an error in a change of 29%, against a bar of 9% and 24% for predicting no change"}}, "atoms_in_the_cell": {"Ge": 7, "S": 29, "Sb": 18, "Te": 43}, "density_g_per_cm3": 4.835, "youngs_modulus_gpa": 18.237, "mean_coordination": 2.392, "mean_bond_length_angstrom": 2.603, "formation_energy_ev_per_atom": -0.072, "refractive_index": 3.926, "tauc_gap_ev": 0.778, "bulk_modulus_gpa": 16.044, "shear_modulus_gpa": 6.958, "electronic_dielectric_constant": 12.999, "hse06_gap_between_levels_at_gamma_ev": 0.882, "failures": [], "structure_from_the_learned_potential": {"cubic_cell_side_angstrom": 14.559, "positions_angstrom": {"Ge": [[6.503, 1.847, 9.088], [6.903, 5.663, 1.676], [1.092, 1.998, 2.553], [6.165, 5.246, 9.455], [3.421, 0.804, 0.189], [4.661, 6.548, 6.725], [13.507, 13.887, 2.576]], "S": [[3.506, 0.706, 6.083], [7.837, 4.21, 3.154], [0.794, 8.271, 8.134], [5.177, 8.336, 7.949], [4.463, 4.777, 8.08], [12.523, 9.025, 10.079], [1.233, 0.622, 9.002], [13.655, 2.931, 2.722], [2.398, 3.333, 3.743], [1.055, 14.385, 3.165], [4.352, 1.948, 9.634], [4.703, 1.813, 13.201], [8.222, 0.386, 3.303], [7.177, 0.292, 10.56], [7.427, 4.708, 14.292], [2.774, 6.831, 5.639], [13.064, 0.012, 0.478], [1.759, 2.308, 0.438], [10.401, 2.366, 1.523], [4.747, 5.33, 2.135], [0.018, 1.679, 5.967], [11.924, 0.137, 3.939], [5.217, 5.39, 11.467], [7.526, 7.744, 1.836], [6.38, 6.261, 5.357], [10.288, 9.666, 1.924], [13.346, 11.687, 2.377], [10.487, 7.929, 12.652], [7.736, 3.662, 9.516]], "Sb": [[13.803, 2.024, 8.509], [1.991, 12.804, 11.464], [2.198, 2.795, 6.133], [12.502, 6.74, 13.624], [8.008, 10.255, 13.468], [9.613, 7.93, 3.568], [10.302, 14.518, 2.034], [7.193, 6.413, 12.53], [12.664, 2.463, 0.485], [2.581, 9.171, 6.683], [11.237, 11.121, 3.649], [4.623, 9.108, 11.301], [11.826, 9.983, 12.239], [4.8, 0.204, 11.315], [0.054, 10.235, 9.409], [5.574, 4.252, 4.187], [7.196, 1.566, 1.412], [1.465, 13.978, 6.847]], "Te": [[1.847, 9.243, 2.384], [10.687, 6.64, 8.648], [12.139, 8.798, 5.041], [7.171, 11.868, 1.096], [8.338, 9.96, 5.328], [2.134, 10.065, 12.353], [9.438, 1.777, 6.673], [6.722, 1.374, 6.521], [11.376, 6.022, 1.632], [1.054, 10.522, 4.702], [13.603, 9.311, 14.239], [0.254, 4.738, 8.461], [13.983, 5.609, 5.912], [13.629, 12.788, 11.709], [10.06, 12.245, 12.816], [13.572, 7.183, 2.854], [1.316, 6.586, 11.628], [13.948, 2.566, 11.556], [5.545, 8.305, 13.892], [10.25, 13.658, 6.571], [12.17, 4.76, 10.294], [5.397, 12.515, 5.174], [4.096, 10.81, 1.799], [5.482, 9.938, 4.076], [9.916, 10.034, 7.666], [0.491, 5.363, 1.012], [12.351, 13.402, 9.287], [5.68, 12.076, 7.844], [10.29, 4.552, 12.459], [6.394, 11.306, 11.358], [2.474, 13.005, 14.283], [9.612, 5.4, 6.427], [13.504, 11.679, 7.238], [10.404, 1.122, 10.149], [2.324, 6.841, 14.218], [4.789, 0.533, 2.387], [11.826, 4.033, 5.406], [8.74, 12.375, 8.566], [10.191, 1.753, 12.757], [2.829, 11.876, 8.454], [7.404, 7.453, 8.772], [1.832, 3.858, 11.55], [7.652, 14.016, 13.961]]}}, "structure_relaxed_by_dft": {"cubic_cell_side_angstrom": 14.63, "positions_angstrom": {"Ge": [[6.565, 1.974, 9.124], [6.776, 5.713, 1.478], [1.13, 1.877, 2.61], [6.379, 5.371, 9.367], [3.469, 0.761, 0.176], [4.897, 6.748, 6.674], [13.57, 13.881, 2.577]], "S": [[3.376, 0.408, 6.144], [7.802, 4.296, 2.958], [1.025, 8.326, 8.37], [5.464, 8.473, 7.968], [4.757, 4.877, 7.902], [12.914, 8.823, 10.423], [1.388, 0.606, 9.216], [13.781, 2.842, 2.832], [2.507, 3.116, 3.822], [1.048, 14.337, 3.217], [4.391, 2.165, 9.577], [4.678, 1.726, 13.181], [8.284, 0.467, 3.302], [7.067, 0.326, 10.551], [6.88, 4.681, 14.142], [2.916, 6.992, 5.733], [13.119, 0.01, 0.502], [1.792, 2.238, 0.493], [10.505, 2.356, 1.586], [4.67, 5.47, 2.199], [0.03, 1.482, 6.185], [11.978, 0.031, 3.946], [5.183, 5.771, 11.206], [7.575, 7.74, 1.386], [6.555, 6.489, 5.207], [10.295, 9.682, 1.746], [13.432, 11.672, 2.334], [10.54, 7.842, 12.777], [7.855, 3.73, 9.696]], "Sb": [[14.054, 2.135, 9.004], [1.711, 13.089, 11.582], [2.204, 2.62, 6.213], [12.514, 6.682, 13.754], [7.831, 10.361, 13.42], [9.442, 8.038, 3.383], [10.359, 14.571, 2.031], [7.066, 6.571, 12.571], [12.776, 2.498, 0.58], [2.671, 9.301, 6.81], [11.256, 11.122, 3.492], [4.305, 9.381, 11.161], [11.843, 9.944, 12.36], [4.657, 0.271, 11.146], [0.106, 10.252, 9.597], [5.645, 4.434, 4.202], [7.335, 1.682, 1.399], [1.342, 14.017, 7.07]], "Te": [[1.987, 9.349, 2.582], [10.92, 6.562, 8.813], [11.924, 8.779, 4.967], [7.06, 12.009, 0.99], [8.121, 10.176, 5.012], [1.84, 10.269, 12.365], [9.552, 1.796, 6.739], [6.825, 1.5, 6.578], [11.434, 5.903, 1.7], [0.905, 10.441, 4.875], [13.565, 9.254, 14.435], [0.575, 4.768, 8.712], [14.311, 5.413, 6.11], [13.435, 12.899, 11.682], [9.909, 12.443, 12.959], [13.688, 6.994, 2.886], [1.268, 6.698, 11.944], [14.575, 2.445, 11.887], [5.321, 8.517, 13.738], [10.172, 13.706, 6.576], [12.19, 4.786, 10.52], [4.817, 12.384, 4.993], [4.026, 11.002, 1.66], [5.5, 9.824, 4.055], [10.278, 10.248, 7.367], [0.735, 5.35, 1.311], [12.356, 13.576, 9.138], [5.612, 12.249, 7.591], [10.277, 4.422, 12.581], [6.202, 11.48, 11.354], [2.435, 13.034, 14.38], [9.895, 5.378, 6.506], [13.016, 11.35, 7.357], [10.387, 1.232, 10.062], [2.342, 6.986, 14.485], [4.956, 0.515, 2.296], [12.087, 3.858, 5.726], [9.006, 12.339, 8.767], [10.432, 1.595, 12.751], [3.101, 11.864, 8.819], [7.67, 7.56, 8.706], [2.154, 4.082, 11.727], [7.778, 14.134, 13.933]]}}, "run_times": ["melt and quench on a learned NEP in LAMMPS, and an anneal on PET-MAD-S 1.6, 6 runs (97 to 103 atoms): 1,290 to 1,714 s each on 4 vCPUs (AMD EPYC).", "r²SCAN+rVV10 relaxation in VASP, 6 runs (97 to 103 atoms): 797 to 7,176 s each on 16 vCPUs (AMD EPYC, Intel Xeon).", "r²SCAN response to a field in VASP, with no result, 2 runs: 61 to 247 s each on 16 vCPUs (AMD EPYC, Intel Xeon).", "r²SCAN+rVV10 elastic constants in VASP, 6 runs (97 to 103 atoms): 979 to 2,709 s each on 16 vCPUs (AMD EPYC, Intel Xeon).", "HSE06 levels in VASP, 4 runs (97 to 103 atoms): 198 to 347 s each on 16 vCPUs (AMD EPYC).", "r²SCAN optical spectrum in VASP, 4 runs (97 to 103 atoms): 805 to 2,254 s each on 16 vCPUs (AMD EPYC).", "r²SCAN response to a field in VASP, 2 runs (97 to 103 atoms): 3,094 to 4,982 s each on 16 vCPUs (AMD EPYC).", "r²SCAN+rVV10 force constants in VASP, 2 runs (97 to 103 atoms): 573 to 762 s each on 16 vCPUs (Intel Xeon)."]}